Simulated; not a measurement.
{"formula": "Pt2Ge", "space_group": "P-62m", "property": "relaxed structure and ground state", "method": {"name": "SCAN", "program": "VASP 6.6.1", "in_general": "The crystal is relaxed with density functional theory in VASP, a plane-wave PAW code, using SCAN, a meta-GGA functional, with spin. DFT starts from a learned potential's guess (PET-MAD or PET-OMat) where that lies near the starting structure, and from the starting structure too where the guess goes far. A few collinear magnetic orders are tried wherever a moment survives, and the relaxation keeps the starting symmetry unless such an order lowers it. All this is at 0 K, for perfectly ordered crystals, without zero-point energy, spin–orbit coupling, a Hubbard U or long-range dispersion forces. VASP gives the energies, forces and stresses, and our own optimiser moves the atoms and the cell, with the stress corrected for the finite cutoff."}, "values": {"volume_Å3_per_atom": 15.14, "density_g_per_cm3": 16.92, "formation_energy_eV_per_atom": -0.42, "band_gap_eV": 0.0, "magnetic_order": "none"}, "structure": {"cell": {"a": 6.687, "c": 3.519}, "sites": [["Pt", "3f", 0.3755, 0, 0], ["Pt", "3g", 0.7137, 0, 0.5], ["Ge", "1a", 0, 0, 0], ["Ge", "2d", "1/3", "2/3", 0.5]], "relaxed_in": "SCAN", "starting_structure": "a calculated one from the Materials Project", "before_relaxation": {"space_group": "P-62m", "cell": {"a": 6.744, "c": 3.541}, "sites": [["Pt", "3f", 0.3782, 0, 0], ["Pt", "3g", 0.7169, 0, 0.5], ["Ge", "1a", 0, 0, 0], ["Ge", "2d", "1/3", "2/3", 0.5]]}}, "notes_on_the_results": {"notes": ["Relaxed Pt₂Ge: space group P-62m, 9 atoms in the primitive cell, 15.14 Å³ per atom, 16.92 g/cm³", "Neighbours: Pt1 has 5 Ge (1 at 2.51 and 4 at 2.74 Å) and 6 Pt at 2.87 Å. Pt2 has 4 Ge (2 at 2.40 and 2 at 2.60 Å) and 6 Pt at 2.87 Å. Ge1 has 9 Pt (3 at 2.51 and 6 at 2.60 Å) [tricapped trigonal prism]. Ge2 has 9 Pt (3 at 2.40 and 6 at 2.74 Å). The shortest Ge–Ge distance is 3.52 Å.", "Formation energy: −0.420 eV per atom, from fcc Pt (space group Fm-3m, ferromagnetic in SCAN, unlike the real metal) and Ge (space group Fd-3m).", "Magnetism: no moments. No lower state came from starting with parallel spins.", "Band gap (SCAN): none, so it is a metal. Its electrons could fill whole bands, but these overlap the next by at least 1.21 eV. The density of states at the Fermi level, averaged over about 0.1 eV, is 0.17 per eV per atom."]}, "run_times": {"this_calculation": ["VASP, SCAN single point, 4 runs (9 atoms): from 4.1 min (225 k-points, light settings) to 9.8 min (432 k-points) on 4 vCPUs, summing to 25 min.", "The learned potential PET-OMat, finite-difference Hessian to precondition DFT's relaxation, 2 runs (9 atoms): 9 to 10 s each on 4 vCPUs (AMD EPYC).", "VASP, SCAN relaxation, 2 runs (9 atoms, 4 steps): 13 min (225 k-points) and 15 min (432 k-points) on 16 vCPUs (AMD EPYC).", "VASP, SCAN single point with band energies (9 atoms, 396 k-points, bands at 98 k-points): 6.1 min on 16 vCPUs (Intel Xeon).", "Together these used 11 vCPU-hours."]}}